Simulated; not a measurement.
{"formula": "KCa2PuO6", "space_group": "R3", "property": "Bader charges", "method": {"name": "r²SCAN+U (U = 1 eV on Pu), with Bader's analysis of the density", "program": "our DFT code", "known_error": "In our tests on over 100 crystals, our DFT code's and VASP's mean charges of an element differed by 0.01 e in the median, and by about 0.3 e at most, in perchlorates, where our DFT code's match a calculation with all the electrons."}, "notes": ["Sites are numbered by element in the order of the structure's list, and are given only where an element's atoms differ by 0.05 e or more.", "A Bader charge is not an oxidation state: in a salt it's usually smaller, and in an alloy it also counts how the atoms share the space.", "Our own script averages the atoms' charges, and gives any maximum of the density on a bond between two like atoms of a non-metal or metalloid to those atoms.", "The values leave out spin–orbit coupling.", "The remaining notes are on the crystal's structure and ground state.", "With spin–orbit coupling a gap in r²SCAN+U is usually too narrow, so it needn't be nearer the real one than the gap without.", "r²SCAN+U can choose the wrong magnetic order, or give one to a crystal that really has none."], "caution": "The crystal's structure or ground state is in some doubt; see the notes after the results.", "values": {"mean_charges_e": {"K": 0.84, "Ca": 1.61, "Pu": 2.72, "O": -1.13}, "charges_of_unlike_sites_e": {"O1": -1.16, "O2": -1.1}, "mean_basin_volumes_Å3": {"K": 18.5, "Ca": 12.6, "Pu": 13.3, "O": 16.7}}, "structure": {"cell": {"a": 5.892, "c": 15.699}, "sites": [["K", "3a", 0, 0, 0], ["Ca", "3a", 0, 0, 0.211], ["Ca", "3a", 0, 0, 0.7309], ["Pu", "3a", 0, 0, 0.5261], ["O", "9b", 0.0406, 0.3674, 0.1268], ["O", "9b", 0.0899, 0.7015, 0.2725]], "relaxed_in": "r²SCAN+U (U = 1 eV on Pu)", "starting_structure": "a calculated one from the Alexandria database"}, "ground_state": {"method": "r²SCAN+U", "program": "our DFT code", "energy_above_hull_meV_per_atom": 50, "magnetic_order": "ferromagnetic", "kind_of_order_is_decided_in_this_method": false}, "notes_on_the_results": {"notes": ["The remaining notes are on the crystal's structure and ground state.", "The ground state's moments on plutonium are the spins alone, without the orbital moments that spin–orbit coupling brings. The real moments on plutonium, and their order, may be quite different, or they may vanish.", "The magnetic order is undecided, since the lowest states are too close to rank with confidence."]}, "run_times": {"this_property": ["Our DFT code, r²SCAN+U single point with Bader charges (10 atoms, 392 k-points, spin-polarised): 66 s on 16 vCPUs (Intel Xeon)."]}}